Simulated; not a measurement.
{"formula": "BaB6", "space_group": "Pm-3m", "property": "relaxed structure and ground state", "method": {"name": "r²SCANh", "program": "dft", "in_general": "The crystal is relaxed with density functional theory in a plane-wave PAW code, using r²SCANh, a hybrid of r²SCAN with a tenth of exact exchange, with spin. DFT starts from a learned potential's guess (PET-MAD or PET-OMat) where that lies near the starting structure, and from the starting structure too where the guess goes far. A few collinear magnetic orders are tried wherever a moment survives, and the relaxation keeps the starting symmetry unless such an order lowers it. All this is at 0 K, for perfectly ordered crystals, without zero-point energy, spin–orbit coupling, a Hubbard U or long-range dispersion forces. Here r²SCAN relaxes each crystal first and searches its magnetic orders. r²SCANh then relaxes it again on a coarser k-mesh, and its energy is corrected to the usual mesh by the change that r²SCAN shows between the two. That leaves an error of about 2 meV per atom in an insulator, and up to 20 in a metal. Where both functionals give a crystal no moments and a gap of over 0.15 eV, and r²SCAN shows that the coarser mesh displaces its structure, that is corrected in the same way."}, "structure": {"cell": {"a": 4.264}, "sites": [["Ba", "1a", 0, 0, 0], ["B", "6f", 0.2062, 0.5, 0.5]], "relaxed_in": "r²SCANh", "starting_structure": "a measured one from the Crystallography Open Database", "before_relaxation": {"space_group": "Pm-3m", "cell": {"a": 4.268}, "sites": [["Ba", "1a", 0, 0, 0], ["B", "6f", 0.207, 0.5, 0.5]]}}, "values": {"volume_Å3_per_atom": 11.08, "density_g_per_cm3": 4.33, "formation_energy_eV_per_atom": -0.508, "band_gap_eV": 0.46, "least_direct_gap_eV": 0.46, "magnetic_order": "none"}, "measured": ["Measured at an unlisted temperature: a = 4.268 Å (Comptes Rendus Hebdomadaires des Seances de l'Academie des Sciences 234, 2621, 1952; COD 1009052). The relaxed volume is 0.3% smaller. In the measured cell, the relaxed fractional coordinates put every atom within 0.01 Å of its measured place."], "notes_on_the_results": {"notes": ["Relaxed BaB₆: space group Pm-3m, 7 atoms in the primitive cell, 11.08 Å³ per atom, 4.33 g/cm³", "Neighbours: Ba has 24 B at 3.14 Å. B has 5 B (1 at 1.76 and 4 at 1.77 Å) and 4 Ba at 3.14 Å.", "Formation energy: −0.508 eV per atom, from bcc Ba (space group Im-3m) and α-rhombohedral B (space group R-3m).", "Magnetism: no moments.", "r²SCAN had relaxed the crystal to 11.10 Å³ per atom.", "Band gap (r²SCANh): 0.46 eV, direct, at X. On this structure r²SCAN has no gap."]}, "run_times": {"this_calculation": ["r²SCAN single point, 9 runs (7 atoms): from 2 s (128 k-points, light settings) to 7 s (108 k-points, spin-polarised) on 4 vCPUs (Intel Xeon), summing to 31 s.", "r²SCAN relaxation, 2 runs (7 atoms, 4 steps): 7 s (500 k-points) and 13 s (256 k-points) on 4 vCPUs (Intel Xeon).", "r²SCANh relaxation (7 atoms, 5×5×5 k-mesh, 4 steps): 21 s on 16 vCPUs (AMD EPYC).", "r²SCAN single point with band energies, 4 runs (7 atoms, 9×9×9 k-mesh): from 4 s (bands at 10 k-points) to 11 s (bands at 338 k-points) on 4 vCPUs (Intel Xeon), summing to 24 s.", "r²SCANh single point (7 atoms, 256 k-points): 22 s on 16 vCPUs (Intel Xeon).", "r²SCANh single point with band energies (7 atoms, 256 k-points, bands at 4 k-points): 20 s on 16 vCPUs (AMD EPYC).", "Together these used 22 vCPU-minutes."]}}